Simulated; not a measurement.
{"molecule": "RhCp(vtms)(CO)", "what": "How carbonyl(cyclopentadienyl)(vinyltrimethylsilane)rhodium ionises, takes up an electron and breaks into ions, in the gas", "formula": "C11H17ORhSi", "ligands": {"Cp": "cyclopentadienyl", "vtms": "vinyltrimethylsilane", "CO": "carbonyl"}, "about": "Each species is calculated as one molecule in vacuum, in its lowest form found. Molecules are chosen to fill series, and some have never been made.", "series": ["The ions of RhCp(CO)L (L neutral), in the gas", "Ions by the loss of Cp from RhCp(CO)L (L neutral), in the gas", "Ions by the loss of L from RhCp(CO)L (L neutral), in the gas", "Ions by the loss of CO from RhCp(CO)L (L neutral), in the gas"], "method": {"program": "PySCF 2.15.1, with density fitting. Our own code converges most of its orbitals, by direct minimisation, moves the atoms, and does some of its sums in a faster order.", "structures": "Relaxed in ωB97X-D3(BJ) and def2-TZVP (def2-SVP on C and H past 12 atoms), with core potentials beyond Kr, and with diffuse s and p functions for an anion. Differences of its forces gave the harmonic vibrations. Hirshfeld's charges and spins rest on spherical, spin-restricted Hartree–Fock atoms in their ground configurations, with fractional fillings.", "search": "A neutral's shapes, conformers and spins were searched with the learned potential OrbMol-v2, and then with DFT. Each ion was relaxed in its likely spins, first in def2-SVP, from the neutral's structure, from forms that the potential proposed and, with up to 8 atoms, from stretched and bent ones. It's the lowest form that any start reached, even if its bonds changed. Other isomers weren't searched for, and may lie lower.", "energies": "Differences of single points on those structures, with all electrons and scalar relativity (X2C), in x2c-TZVPPall with diffuse s, p and d functions (on H, x2c-TZVPall with a diffuse s). Each electronic state is the lowest found in ωB97X-D3(BJ), and the other methods start from it. Open shells are unrestricted, and so is a singlet where that was found to lower it. The main method is ωB97M-V, whose VV10 term is added after convergence, and B2GP-PLYP is a double hybrid. Each species has the spin that is lowest in ωB97M-V, unless all three other functionals put another lower. PBE0, and r²SCAN more so, tend to spread a hole or an extra electron too widely, which makes such ions too stable. An anion counts only if it holds its electron, in ωB97M-V and at its own structure, since the energy of one that doesn't depends on the basis.", "shared_terms": "Every method's value includes the same spin–orbit shift, from two-component X2C with Boettger's screening, in a split-valence basis, with 30% exact and 70% non-collinear Slater exchange, whose spin part is scaled where a transition metal's spin would otherwise change. In tests that scaling itself lowered a state by up to 0.14 eV (2% of an ionisation energy), and which states had it isn't recorded. The shift can also miss much of a degenerate level's lowering, which matters most in small radicals of heavy metals. Adiabatic values and thresholds are for 0 K, with the same unscaled zero-point energies. Vertical ones have none. An affinity is positive where the anion lies below the neutral.", "neutrals_whose_search_was_refined_in_PBE0-D3(BJ)_in_dft": ["RhCp(vtms)(CO)", "Cp", "RhCp(CO)", "SiMe3(vinyl)", "RhCp(vtms)", "CO"]}, "checks_against_measurements": ["On 24 measured vertical ionisation energies of transition metals' compounds (d⁰ and d¹⁰ halides and oxides, metallocenes and two carbonyls), ωB97M-V is off by a mean of 0.22 eV (2.3%), which passes the limit of 5% that was set beforehand, as do its trends. It had no case like this one, so this counts as unchecked.", "On 23 measured adiabatic ionisation energies of transition metals' compounds (small oxides, carbonyls, Cp compounds and three monofluorides), ωB97M-V is off by a mean of 0.22 eV (2.9%), which passes the limit of 5% that was set beforehand, as do its trends. It had no case like this one, so this counts as unchecked.", "On 36 measured adiabatic electron affinities of transition metals' compounds (mostly oxides and carbonyls, with only two halides), ωB97M-V is off by a mean of 0.20 eV (9.8%), which passes the limit of 12% that was set beforehand, as do its trends. It had no case like this one, so this counts as unchecked.", "On 14 measured vertical detachment energies (two thirds of them of metal halides' closed-shell anions), ωB97M-V is off by a mean of 0.13 eV (2.7%), but that is too few to judge. It gave no value for 1 more. Its mean signed error is -2.0%, and its largest is 0.22 eV. Its differences between related molecules are 17% off, and 5 of the 5 that are clearly not zero have the right sign. The other methods' mean errors are PBE0-D3(BJ) 11.1% on 14, r²SCAN-D4 15.0% on 14, B2GP-PLYP-D3(BJ) 5.4% on 14, CCSD(T) 1.2% on 14.", "On 16 measured thresholds of dissociative ionisation (of halomethanes, three hydrides and three carbonyls), ωB97M-V is off by a mean of 0.25 eV (2.1%), which passes the limit of 3% that was set beforehand, as do its trends. It had no case like this one, so this counts as unchecked.", "Vertical affinities and the other thresholds have no check of their own."], "check_of_the_search": "120 of these molecules, of up to 25 atoms, were drawn at random and calculated again from other starts, with twice the search. Of 63 main-group ones, 59 kept their ionisation energies and adiabatic affinity within 0.05 eV (about 0.5% of an ionisation energy), and in 1 a value changed by over 0.2 eV or only one search found the ion. Of 57 with a transition metal, 54 kept their ionisation energies and adiabatic affinity within 0.05 eV (about 0.5% of an ionisation energy), and in none a value changed by over 0.2 eV or only one search found the ion.", "check_in_a_second_code": "Psi4 1.11 repeated ωB97M-V's single points for 56 small molecules drawn at random, from its own first guess and with no search for the electronic state. Of 99 adiabatic ionisation energies and affinities, 88 agree within 0.02 eV (about 0.2% of an ionisation energy, or 1% of an affinity), and 9 differ by over 0.1 eV. In 8 of those Psi4's total energies are the higher, as they would be if it stopped in a higher state. The median difference is 0.3 meV. ", "doubts": ["Some of these results are doubtful; see the notes after them."], "ionisation": {"vertical_ionisation_energy": {"eV": {"ωB97M-V": 7.39, "PBE0-D3(BJ)": 7.32, "r²SCAN-D4": 7.29, "B2GP-PLYP-D3(BJ)": 7.43}, "agreement": "They agree on its sign, and span 0.14 eV (2% of ωB97M-V's).", "of_which_eV": {"spin–orbit": -0.01}}, "adiabatic_ionisation_energy": {"eV": {"ωB97M-V": 6.76, "PBE0-D3(BJ)": 6.8, "r²SCAN-D4": 6.83, "B2GP-PLYP-D3(BJ)": 7.03}, "agreement": "They agree on its sign, and span 0.27 eV (4% of ωB97M-V's).", "of_which_eV": {"zero-point": -0.01, "spin–orbit": -0.01}}, "the_ion's_relaxation_from_the_neutral's_structure_in_ωB97M-V_eV": -0.63, "the_orbital_that_is_emptied_in_ωB97M-V": {"percent_on": {"C 2p": 66, "Rh 4d": 25, "O 2p": 5}, "rms_radius_Å": 2.2, "without_that_electron_it_is_a": "doublet"}}, "attachment": {"adiabatic_electron_affinity": {"eV": {"ωB97M-V": 0.33, "PBE0-D3(BJ)": 0.36, "r²SCAN-D4": 0.52, "B2GP-PLYP-D3(BJ)": 0.28}, "agreement": "They agree on its sign, and span 0.24 eV (73% of ωB97M-V's).", "of_which_eV": {"zero-point": 0.15, "spin–orbit": 0.0}}, "anion's_vertical_detachment_energy": {"eV": {"ωB97M-V": 1.14, "PBE0-D3(BJ)": 1.18, "r²SCAN-D4": 1.21, "B2GP-PLYP-D3(BJ)": 1.14}, "agreement": "They agree on its sign, and span 0.07 eV (6% of ωB97M-V's).", "of_which_eV": {"spin–orbit": 0.0}}, "the_extra_electron's_orbital_in_the_relaxed_anion_in_ωB97M-V": {"percent_on": {"C 2p": 39, "Rh 4d": 38, "C 2s": 10, "O 2p": 8, "beyond the free atoms' filled and partly filled shells": 6}, "rms_radius_Å": 2.2, "without_that_electron_it_is_a": "singlet"}, "notes": ["At the neutral's structure, RhCp(vtms)(CO)⁻ isn't bound in these calculations, so no vertical affinity is given."]}, "breaking": {"a_threshold_is": "The least energy that an electron has to bring, for two parts at rest in their lowest forms. An ion can appear later than that, since no barrier or rate of breaking is calculated, and attachment happens only at the molecule's resonances, which aren't calculated either. A negative threshold means that the step gives out energy. To break a bond into neutrals or an ion pair, an electron usually has to excite the molecule first, which can take several eV more than the energy given. Only the breaks that are listed were calculated, and another, such as one within a ligand or the loss of H2 or HX, may need less.", "breaks": [{"parts": [{"species": "Rh(vtms)(CO)", "name": "carbonyl(vinyltrimethylsilane)rhodium", "spins": {"Rh(vtms)(CO)": "doublet", "Rh(vtms)(CO)⁺": "singlet", "Rh(vtms)(CO)⁻": "singlet"}, "in_ωB97M-V_eV": {"adiabatic ionisation energy, to Rh(vtms)(CO)⁺ (rearranged)": 6.45, "adiabatic electron affinity": 1.62}, "notes": ["Rh(vtms)(CO)⁺ has 1 new Rh–C contact at a bonding distance (2.34 Å).", "In the search's def2-SVP, the lowest form with the neutral's bonds is a triplet 0.4 eV higher, which may not be a minimum."]}, {"species": "Cp", "name": "cyclopentadienyl radical", "spins": {"Cp": "doublet", "Cp⁺": "triplet", "Cp⁻": "singlet"}, "in_ωB97M-V_eV": {"adiabatic ionisation energy": 8.32, "adiabatic electron affinity": 1.78}}], "thresholds": [{"bond dissociation energy at 0 K": "RhCp(vtms)(CO) → Rh(vtms)(CO) + Cp", "eV": {"ωB97M-V": 3.45, "PBE0-D3(BJ)": 3.45, "r²SCAN-D4": 3.47, "B2GP-PLYP-D3(BJ)": 3.9}, "agreement": "They agree on its sign, and span 0.45 eV (13% of ωB97M-V's).", "of_which_eV": {"zero-point": -0.26, "spin–orbit": -0.02}}, {"dissociative ionisation": "e⁻ + RhCp(vtms)(CO) → Rh(vtms)(CO)⁺ (rearranged) + Cp + 2 e⁻", "eV": {"ωB97M-V": 9.89, "PBE0-D3(BJ)": 9.87, "r²SCAN-D4": 9.87, "B2GP-PLYP-D3(BJ)": 10.34}, "agreement": "They agree on its sign, and span 0.47 eV (5% of ωB97M-V's).", "of_which_eV": {"zero-point": -0.19, "spin–orbit": 0.0}, "dissociation_energy_of_RhCp(vtms)(CO)⁺_into_these_in_ωB97M-V_eV": 3.13}, {"dissociative ionisation": "e⁻ + RhCp(vtms)(CO) → Rh(vtms)(CO) + Cp⁺ + 2 e⁻", "eV": {"ωB97M-V": 11.77, "PBE0-D3(BJ)": 11.69, "r²SCAN-D4": 11.67, "B2GP-PLYP-D3(BJ)": 12.08}, "agreement": "They agree on its sign, and span 0.41 eV (3% of ωB97M-V's).", "of_which_eV": {"zero-point": -0.18, "spin–orbit": -0.02}, "dissociation_energy_of_RhCp(vtms)(CO)⁺_into_these_in_ωB97M-V_eV": 5.0}, {"dissociative attachment": "e⁻ + RhCp(vtms)(CO) → Rh(vtms)(CO)⁻ + Cp", "eV": {"ωB97M-V": 1.83, "PBE0-D3(BJ)": 1.69, "r²SCAN-D4": 1.55, "B2GP-PLYP-D3(BJ)": 1.69}, "agreement": "They agree on its sign, and span 0.28 eV (15% of ωB97M-V's).", "of_which_eV": {"zero-point": -0.29, "spin–orbit": 0.0}, "dissociation_energy_of_RhCp(vtms)(CO)⁻_into_these_in_ωB97M-V_eV": 2.15}, {"dissociative attachment": "e⁻ + RhCp(vtms)(CO) → Rh(vtms)(CO) + Cp⁻", "eV": {"ωB97M-V": 1.67, "PBE0-D3(BJ)": 1.72, "r²SCAN-D4": 1.78, "B2GP-PLYP-D3(BJ)": 2.06}, "agreement": "They agree on its sign, and span 0.39 eV (23% of ωB97M-V's).", "of_which_eV": {"zero-point": -0.25, "spin–orbit": -0.02}, "dissociation_energy_of_RhCp(vtms)(CO)⁻_into_these_in_ωB97M-V_eV": 1.99}, {"ion pair": "e⁻ + RhCp(vtms)(CO) → Rh(vtms)(CO)⁺ (rearranged) + Cp⁻ + e⁻", "eV": {"ωB97M-V": 8.11, "PBE0-D3(BJ)": 8.13, "r²SCAN-D4": 8.19, "B2GP-PLYP-D3(BJ)": 8.5}, "agreement": "They agree on its sign, and span 0.39 eV (5% of ωB97M-V's).", "of_which_eV": {"zero-point": -0.19, "spin–orbit": 0.0}}]}, {"parts": [{"species": "RhCp(CO)", "name": "carbonyl(cyclopentadienyl)rhodium", "spins": {"RhCp(CO)": "singlet", "RhCp(CO)⁺": "doublet", "RhCp(CO)⁻": "doublet"}, "in_ωB97M-V_eV": {"adiabatic ionisation energy": 6.74, "adiabatic electron affinity": 1.44}}, {"species": "SiMe3(vinyl)", "name": "vinyltrimethylsilane", "spins": {"SiMe3(vinyl)": "singlet", "SiMe3(vinyl)⁺": "doublet"}, "in_ωB97M-V_eV": {"adiabatic ionisation energy": 9.09}, "notes": ["No form of SiMe3(vinyl)⁻ was found that holds its electron and lies less than 1 eV above SiMe3(vinyl), in ωB97X-D3(BJ) and without zero-point energy."]}], "thresholds": [{"bond dissociation energy at 0 K": "RhCp(vtms)(CO) → RhCp(CO) + SiMe3(vinyl)", "eV": {"ωB97M-V": 1.97, "PBE0-D3(BJ)": 2.13, "r²SCAN-D4": 2.22, "B2GP-PLYP-D3(BJ)": 2.32}, "agreement": "They agree on its sign, and span 0.35 eV (18% of ωB97M-V's).", "of_which_eV": {"zero-point": -0.13, "spin–orbit": -0.01}}, {"dissociative ionisation": "e⁻ + RhCp(vtms)(CO) → RhCp(CO)⁺ + SiMe3(vinyl) + 2 e⁻", "eV": {"ωB97M-V": 8.71, "PBE0-D3(BJ)": 8.89, "r²SCAN-D4": 9.03, "B2GP-PLYP-D3(BJ)": 9.21}, "agreement": "They agree on its sign, and span 0.50 eV (6% of ωB97M-V's).", "of_which_eV": {"zero-point": -0.1, "spin–orbit": -0.01}, "dissociation_energy_of_RhCp(vtms)(CO)⁺_into_these_in_ωB97M-V_eV": 1.95}, {"dissociative ionisation": "e⁻ + RhCp(vtms)(CO) → RhCp(CO) + SiMe3(vinyl)⁺ + 2 e⁻", "eV": {"ωB97M-V": 11.06, "PBE0-D3(BJ)": 11.03, "r²SCAN-D4": 11.0, "B2GP-PLYP-D3(BJ)": 11.47}, "agreement": "They agree on its sign, and span 0.47 eV (4% of ωB97M-V's).", "of_which_eV": {"zero-point": -0.21, "spin–orbit": -0.01}, "dissociation_energy_of_RhCp(vtms)(CO)⁺_into_these_in_ωB97M-V_eV": 4.3}, {"dissociative attachment": "e⁻ + RhCp(vtms)(CO) → RhCp(CO)⁻ + SiMe3(vinyl)", "eV": {"ωB97M-V": 0.53, "PBE0-D3(BJ)": 0.62, "r²SCAN-D4": 0.58, "B2GP-PLYP-D3(BJ)": 0.69}, "agreement": "They agree on its sign, and span 0.16 eV (30% of ωB97M-V's).", "of_which_eV": {"zero-point": -0.19, "spin–orbit": -0.01}, "dissociation_energy_of_RhCp(vtms)(CO)⁻_into_these_in_ωB97M-V_eV": 0.86}, {"ion pair": "e⁻ + RhCp(vtms)(CO) → RhCp(CO)⁻ + SiMe3(vinyl)⁺ + e⁻", "eV": {"ωB97M-V": 9.61, "PBE0-D3(BJ)": 9.52, "r²SCAN-D4": 9.35, "B2GP-PLYP-D3(BJ)": 9.84}, "agreement": "They agree on its sign, and span 0.49 eV (5% of ωB97M-V's).", "of_which_eV": {"zero-point": -0.26, "spin–orbit": -0.01}}]}, {"parts": [{"species": "RhCp(vtms)", "name": "(cyclopentadienyl)(vinyltrimethylsilane)rhodium", "spins": {"RhCp(vtms)": "singlet", "RhCp(vtms)⁺": "doublet", "RhCp(vtms)⁻": "doublet"}, "in_ωB97M-V_eV": {"adiabatic ionisation energy": 6.27, "adiabatic electron affinity, to RhCp(vtms)⁻ (rearranged)": 1.05}, "notes": ["RhCp(vtms) has 1 further Rh–C contact at a bonding distance (2.47 Å) and 1 further Rh–H contact at a bonding distance (1.88 Å).", "RhCp(vtms)⁻ has 1 stretched or broken Rh–C bond (3.66 Å) and 1 stretched or broken Rh–H bond (3.18 Å)."]}, {"species": "CO", "name": "carbon monoxide", "spins": {"CO": "singlet", "CO⁺": "doublet"}, "in_ωB97M-V_eV": {"adiabatic ionisation energy": 14.21}, "notes": ["No form of CO⁻ was found that holds its electron and lies less than 1 eV above CO, in ωB97X-D3(BJ) and without zero-point energy."]}], "thresholds": [{"bond dissociation energy at 0 K": "RhCp(vtms)(CO) → RhCp(vtms) + CO", "eV": {"ωB97M-V": 1.56, "PBE0-D3(BJ)": 1.85, "r²SCAN-D4": 2.02, "B2GP-PLYP-D3(BJ)": 1.92}, "agreement": "They agree on its sign, and span 0.46 eV (29% of ωB97M-V's).", "of_which_eV": {"zero-point": -0.13, "spin–orbit": 0.0}}, {"dissociative ionisation": "e⁻ + RhCp(vtms)(CO) → RhCp(vtms)⁺ + CO + 2 e⁻", "eV": {"ωB97M-V": 7.83, "PBE0-D3(BJ)": 8.08, "r²SCAN-D4": 8.24, "B2GP-PLYP-D3(BJ)": 8.3}, "agreement": "They agree on its sign, and span 0.47 eV (6% of ωB97M-V's).", "of_which_eV": {"zero-point": -0.11, "spin–orbit": -0.01}, "dissociation_energy_of_RhCp(vtms)(CO)⁺_into_these_in_ωB97M-V_eV": 1.06}, {"dissociative ionisation": "e⁻ + RhCp(vtms)(CO) → RhCp(vtms) + CO⁺ + 2 e⁻", "eV": {"ωB97M-V": 15.77, "PBE0-D3(BJ)": 15.83, "r²SCAN-D4": 15.85, "B2GP-PLYP-D3(BJ)": 15.94}, "agreement": "They agree on its sign, and span 0.17 eV (1% of ωB97M-V's).", "of_which_eV": {"zero-point": -0.12, "spin–orbit": 0.0}, "dissociation_energy_of_RhCp(vtms)(CO)⁺_into_these_in_ωB97M-V_eV": 9.01}, {"dissociative attachment": "e⁻ + RhCp(vtms)(CO) → RhCp(vtms)⁻ (rearranged) + CO", "eV": {"ωB97M-V": 0.5, "PBE0-D3(BJ)": 0.87, "r²SCAN-D4": 0.99, "B2GP-PLYP-D3(BJ)": 1.03}, "agreement": "They agree on its sign, and span 0.53 eV (106% of ωB97M-V's).", "of_which_eV": {"zero-point": -0.25, "spin–orbit": -0.01}, "dissociation_energy_of_RhCp(vtms)(CO)⁻_into_these_in_ωB97M-V_eV": 0.83}, {"ion pair": "e⁻ + RhCp(vtms)(CO) → RhCp(vtms)⁻ (rearranged) + CO⁺ + e⁻", "eV": {"ωB97M-V": 14.72, "PBE0-D3(BJ)": 14.84, "r²SCAN-D4": 14.83, "B2GP-PLYP-D3(BJ)": 15.06}, "agreement": "They agree on its sign, and span 0.34 eV (2% of ωB97M-V's).", "of_which_eV": {"zero-point": -0.24, "spin–orbit": -0.01}}]}], "notes": ["In ωB97M-V the lowest dissociative ionisation here is e⁻ + RhCp(vtms)(CO) → RhCp(vtms)⁺ + CO + 2 e⁻, at 7.83 eV. It's the lowest in the other methods too.", "In ωB97M-V the lowest dissociative attachment here is e⁻ + RhCp(vtms)(CO) → RhCp(vtms)⁻ (rearranged) + CO, at 0.50 eV. Another is lower in PBE0-D3(BJ), r²SCAN-D4 and B2GP-PLYP-D3(BJ).", "Of the thresholds given, the lowest whose ion keeps its own bonds is e⁻ + RhCp(vtms)(CO) → RhCp(CO)⁻ + SiMe3(vinyl), at 0.53 eV."]}, "structures": [{"species": "RhCp(vtms)(CO)", "spin": "singlet", "in_ωB97X-D3(BJ)": {"parts": [{"part": "Rh", "count": 1, "Hirshfeld_charge_e": 0.3}, {"part": "Cp", "count": 1, "distances_Å": {"Rh–C": [2.215, 2.239, 2.264, 2.281, 2.308]}, "Hirshfeld_charge_e": -0.09}, {"part": "vtms", "count": 1, "distances_Å": {"Rh–C": [2.11, 2.136]}, "Hirshfeld_charge_e": -0.14}, {"part": "CO", "count": 1, "distances_Å": {"Rh–C": 1.843}, "Hirshfeld_charge_e": -0.07}], "angles_degrees": {"C–Rh–Cp": [133], "C–Rh–vtms": [90], "Cp–Rh–vtms": [137]}, "zero_point_energy_eV": 6.831, "atoms_Å": "Rh 0.000 0.000 0.000; C 1.274 -0.803 1.713; C -0.109 -0.660 2.112; C -0.896 -1.574 1.360; C -0.021 -2.199 0.421; C 1.324 -1.763 0.684; H 2.121 -0.269 2.144; H -0.473 -0.008 2.906; H -1.969 -1.730 1.449; H -0.310 -2.946 -0.316; H 2.218 -2.098 0.163; C -1.001 -0.024 -1.857; C 0.363 0.309 -2.082; Si 1.632 -0.776 -2.908; C 1.620 -0.324 -4.731; C 1.241 -2.608 -2.784; C 3.336 -0.400 -2.228; H -1.783 0.736 -1.945; H -1.352 -1.044 -2.053; H 0.563 1.371 -2.283; H 0.642 -0.550 -5.187; H 1.815 0.751 -4.875; H 2.390 -0.883 -5.287; H 1.804 -3.144 -3.565; H 0.171 -2.803 -2.960; H 1.517 -3.051 -1.818; H 3.580 0.663 -2.391; H 3.401 -0.590 -1.147; H 4.108 -1.001 -2.735; C -0.199 1.825 0.157; O -0.334 2.961 0.244"}}, {"species": "RhCp(vtms)(CO)⁺", "spin": "doublet", "⟨S²⟩_in_ωB97M-V": 0.76, "starts_relaxed": {"by the learned potential": 36, "by DFT": 3}, "in_ωB97X-D3(BJ)": {"parts": [{"part": "Rh", "count": 1, "Hirshfeld_charge_e": 0.42, "Hirshfeld_spin": 0.58}, {"part": "Cp", "count": 1, "distances_Å": {"Rh–C": [2.182, 2.208, 2.222, 2.243, 2.256]}, "Hirshfeld_charge_e": 0.28, "Hirshfeld_spin": 0.27}, {"part": "vtms", "count": 1, "distances_Å": {"Rh–C": [2.214, 2.275]}, "Hirshfeld_charge_e": 0.21, "Hirshfeld_spin": 0.11}, {"part": "CO", "count": 1, "distances_Å": {"Rh–C": 1.927}, "Hirshfeld_charge_e": 0.09, "Hirshfeld_spin": 0.04}], "angles_degrees": {"C–Rh–Cp": [128], "C–Rh–vtms": [97], "Cp–Rh–vtms": [130]}, "zero_point_energy_eV": 6.826, "atoms_Å": "Rh 0.000 0.000 0.000; C -1.531 0.870 -1.288; C -0.282 1.233 -1.868; C 0.444 1.971 -0.891; C -0.416 2.190 0.246; C -1.631 1.509 0.009; H -2.318 0.292 -1.773; H 0.086 0.921 -2.846; H 1.444 2.386 -1.018; H -0.159 2.753 1.144; H -2.488 1.466 0.681; C 1.305 -0.294 1.840; C 2.084 -0.269 0.698; Si 2.688 -1.802 -0.255; C 4.545 -1.682 -0.290; C 2.119 -3.338 0.635; C 1.991 -1.729 -1.991; H 0.997 -1.244 2.288; H 1.193 0.585 2.484; H 2.592 0.678 0.477; H 4.969 -2.536 -0.841; H 4.882 -0.761 -0.791; H 4.967 -1.694 0.726; H 2.544 -4.218 0.127; H 2.477 -3.360 1.676; H 1.027 -3.473 0.640; H 2.406 -2.561 -2.584; H 0.894 -1.828 -2.024; H 2.273 -0.792 -2.498; C -0.976 -1.553 0.589; O -1.614 -2.416 0.943"}}, {"species": "RhCp(vtms)(CO)⁻", "spin": "doublet", "⟨S²⟩_in_ωB97M-V": 0.76, "starts_relaxed": {"by the learned potential": 32, "by DFT": 3}, "in_ωB97X-D3(BJ)": {"parts": [{"part": "Rh", "count": 1, "Hirshfeld_charge_e": 0.28, "Hirshfeld_spin": 0.5}, {"part": "Cp", "count": 1, "distances_Å": {"Rh–C": [2.384, 2.408, 2.472, 2.532, 2.57]}, "Hirshfeld_charge_e": -0.52, "Hirshfeld_spin": 0.15}, {"part": "vtms", "count": 1, "distances_Å": {"Rh–C": [2.08, 2.114]}, "Hirshfeld_charge_e": -0.43, "Hirshfeld_spin": 0.01}, {"part": "CO", "count": 1, "distances_Å": {"Rh–C": 1.889}, "Hirshfeld_charge_e": -0.33, "Hirshfeld_spin": 0.33}], "angles_degrees": {"C–Rh–Cp": [131], "C–Rh–vtms": [89], "Cp–Rh–vtms": [139]}, "zero_point_energy_eV": 6.678, "atoms_Å": "Rh 0.000 0.000 0.000; C 1.827 -1.458 0.972; C 2.272 -0.132 1.194; C 1.316 0.527 2.025; C 0.290 -0.412 2.331; C 0.590 -1.636 1.665; H 2.325 -2.208 0.355; H 3.179 0.316 0.786; H 1.377 1.554 2.389; H -0.591 -0.218 2.943; H 0.006 -2.556 1.714; C -0.129 -0.617 -1.983; C 0.237 0.772 -1.954; Si 1.930 1.387 -2.322; C 2.450 2.773 -1.161; C 1.989 2.139 -4.062; C 3.206 0.003 -2.314; H -1.135 -0.905 -2.312; H 0.635 -1.374 -2.210; H -0.561 1.488 -2.197; H 1.723 3.600 -1.227; H 2.460 2.427 -0.118; H 3.446 3.169 -1.421; H 2.996 2.518 -4.309; H 1.280 2.979 -4.148; H 1.710 1.387 -4.820; H 3.141 -0.602 -1.400; H 3.045 -0.664 -3.177; H 4.228 0.414 -2.390; C -1.795 0.586 -0.044; O -2.728 0.868 -0.702"}}], "notes_on_the_results": {"doubts": ["ωB97M-V lies 0.36 eV outside the other functionals' range for e⁻ + RhCp(vtms)(CO) → RhCp(vtms)⁻ (rearranged) + CO, so the main value is unsure. In smaller compounds of transition metals where it did so, CCSD(T) usually lay towards the others.", "The methods disagree on the spin of RhCp(CO): the triplet is lower in r²SCAN-D4, by up to 0.03 eV. The relaxed RhCp(CO) is taken as the singlet in every method."]}, "run_times": ["ωB97X-D3(BJ) relaxations of a neutral species, with its vibrations, and its single points in four functionals and with spin–orbit coupling, and its ions at that structure, its Hartree–Fock orbitals and its dipole in small fields, in PySCF, 2 runs (29 to 31 atoms): 2,820 to 4,218 s each on 16 vCPUs (AMD EPYC).", "search over the ions' shapes, conformers and spins, with the learned potential OrbMol-v2, 6 runs (10 to 31 atoms): 28 to 383 s each on 4 vCPUs (AMD EPYC).", "ωB97X-D3(BJ) relaxations of a cation, with its vibrations, and its single points in four functionals and with spin–orbit coupling, in PySCF, 2 runs (29 to 31 atoms): 2,694 to 6,047 s each on 16 vCPUs (AMD EPYC, Intel Xeon).", "ωB97X-D3(BJ) relaxations of an anion, with its vibrations, and its single points in four functionals and with spin–orbit coupling, in PySCF, 2 runs (29 to 31 atoms): 4,943 to 6,636 s each on 16 vCPUs (AMD EPYC).", "search over shapes, conformers and spins, with the learned potential OrbMol-v2 (21 atoms): 58 s on 4 vCPUs (AMD EPYC).", "ωB97X-D3(BJ) relaxations of a neutral species, with its vibrations, and its single points in four functionals and with spin–orbit coupling, and its ions at that structure, its Hartree–Fock orbitals and its dipole in small fields, in PySCF, 3 runs (13 to 21 atoms): 507 to 3,462 s each on 8 vCPUs (AMD EPYC).", "ωB97X-D3(BJ) relaxations of a cation, with its vibrations, and its single points in four functionals and with spin–orbit coupling, in PySCF, 3 runs (13 to 21 atoms): 427 to 2,617 s each on 8 vCPUs (AMD EPYC, Intel Xeon).", "ωB97X-D3(BJ) relaxations of an anion, with its vibrations, and its single points in four functionals and with spin–orbit coupling, in PySCF, 2 runs (13 to 21 atoms): 1,712 to 2,241 s each on 8 vCPUs (AMD EPYC, Intel Xeon).", "ωB97X-D3(BJ) relaxations of a neutral species, with its vibrations, and its single points in four functionals and with spin–orbit coupling, and its ions at that structure, its Hartree–Fock orbitals and its dipole in small fields, in PySCF, 2 runs (2 to 10 atoms): 21 to 519 s each on 4 vCPUs (AMD EPYC).", "ωB97X-D3(BJ) relaxations of a cation, with its vibrations, and its single points in four functionals and with spin–orbit coupling, in PySCF, 2 runs (2 to 10 atoms): 26 to 537 s each on 4 vCPUs (AMD EPYC).", "ωB97X-D3(BJ) relaxations of an anion, with its vibrations, and its single points in four functionals and with spin–orbit coupling, in PySCF (10 atoms): 441 s on 4 vCPUs (AMD EPYC).", "ωB97X-D3(BJ) relaxations of an anion, in PySCF (18 atoms): 244 s on 8 vCPUs (AMD EPYC).", "ωB97X-D3(BJ) relaxations of an anion, in PySCF (2 atoms): 14 s on 4 vCPUs (AMD EPYC)."]}